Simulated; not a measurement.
{"film": "hydrogenated amorphous silicon carbonitride (SiCN:H) with 39% H", "guest": "Mn", "method": "Plane-wave PAW DFT in our DFT code, at Γ, in fixed periodic cells with one added atom of the guest. Many starts were proposed by a learned potential, and r²SCAN found every structure here, with a cutoff of 330 eV, coarse grids and a held total spin. Energies are single points at those structures, with a free spin and the program's search for lower electronic states, in r²SCAN, r²SCAN+rVV10 and PBEsol at 570 eV, and in HSE06 and DD-PBE0 at 510 eV. (The cutoffs are smooth, and the program's warnings quote their upper ends, 10% higher.) Another method may prefer another site, spin or path than r²SCAN's. DD-PBE0 is PBE0 with 1/ε∞ of exact exchange, here 0.3. A full shell with a wide gap was tested for a magnetic state only in r²SCAN. There is no spin–orbit coupling, and no thermal or zero-point term. A cell's highest filled and lowest empty Kohn–Sham levels are given where they lie at the guest, shifted for its images, which can put them outside the gap.", "cells": "The film is modelled by 5 periodic cells, with no surface, which were chosen from 12 for a low energy and a wide gap. Each was built from chosen groups, with no dangling bond, by Wooten, Winer and Weaire's bond switching on our own rough springs, at a chosen 1.9 g/cm³, so its chemistry is assumed, and a deposited film has more defects. The learned potential PET-MAD-S 1.6 then relaxed each, with or without a brief anneal, and kept whichever of 50 or more local disturbances lowered it, and r²SCAN+rVV10 relaxed it to zero stress. This record uses 4 of them.", "check_against_measurements": "We found no measured energy of solution or charge level to check these against. Ten ions' bonds in silica, two silicate glasses and As₂Se₃ were a mean of 3.7% from those in X-ray absorption, and mostly too long, which missed our mark of 3%. The measured ions have compensating charges nearby, which these lack, and six are in a glass of another composition.", "known_errors": "Cells scatter by a median 0.14 eV, and in 10 trials another seed's first search moved the stablest energy by a mean of 0.15 eV (each about 6% of a typical one), and at worst by 0.65 eV. In cells four times as large, 9 energies at charge +1 moved by a mean of 0.02 eV (about 1%), 16 at +2 by 0.10 eV (2%), and 10 at higher charges by 0.25 eV (5%), and at worst by 0.53 eV. About a tenth of charged sites have a potential that is centred away from the guest, and can be further off. VASP's r²SCAN, at the same structures, differed from 21 energies of solution by a mean of 0.04 eV (1.5%). A search twice as hard found a site over 0.1 eV lower for 16 of 81 charges, and ended that much higher for 3. Real films have rarer and deeper sites, and other defects, than a few small cells do, and their density may differ.", "film_alone": {"atoms_in_a_cell": {"Si": 36, "N": 22, "C": 28, "H": 54}, "density_g_per_cm3": 1.89, "r²SCAN_permittivity_at_Γ_as_a_median_of_three_cells": {"static": 4.92, "optical": 3.31}, "gap_at_Γ_eV": {"r²SCAN": 4.04, "r²SCAN+rVV10": 3.95, "PBEsol": 3.52, "HSE06": 4.76, "DD-PBE0": 5.89}}, "definitions": "An energy of solution is that of moving one atom from its own crystal (Mn started in its antiferromagnetic tetragonal (γ) form, which in r²SCAN and r²SCAN+rVV10 slides to bcc, relaxed in each semilocal method on a dense mesh), or from the vacuum, to the lowest site found in a cell. Any electrons go to or from the middle of that method's gap. A real contact sets another Fermi level, and each eV higher adds the charge × 1 eV, so a negative energy needn't mean that the metal dissolves. A charge is the whole cell's, and needn't be the guest's oxidation state. Its images are corrected by Kumagai and Oba's scheme. Charges from 0 to +3 were tried. A learned potential relaxed over 100 starts in a cell, in its voids and its bonds, and at each charge r²SCAN relaxed the lowest few and some others. The guest replaces no atom, so a slow reaction with the film could end lower. A charge has values only if r²SCAN leaves no loose electron, hole or spin in the film in at least half of the cells, though the film's own bonds may take up or give a pair of electrons. A level under 0 or over the gap lies in a band. Two of the film's atoms count as bonded up to 0.33 Å over their covalent radii's sum, unless both are Si, Ge, B or P and they share two or more N, O or C neighbours. A bond is listed as broken or made only if their distance also changes by over 0.5 Å, and a metal's contacts with metals, Si or Ge aren't listed.", "stablest_charge_at_mid-gap": {"r²SCAN": "0", "r²SCAN+rVV10": "0", "PBEsol": "0", "HSE06": "0", "DD-PBE0": "0"}, "its_mean_energy_of_solution_eV": {"from_its_crystal": {"r²SCAN": 1.0, "r²SCAN+rVV10": 0.94, "PBEsol": 2.09}, "from_the_free_atom": {"r²SCAN": -2.22, "r²SCAN+rVV10": -2.51, "PBEsol": -2.46, "HSE06": -1.65, "DD-PBE0": -1.63}}, "references'_moments_μB": {"the_free_atom": 5.0, "an_atom_of_its_crystal": {"r²SCAN": 3.7, "r²SCAN+rVV10": 3.7, "PBEsol": 0.9}}, "mean_charge_levels_over_the_valence_edge_eV": {"r²SCAN": {"+3/+2": -1.09, "+2/0": 1.07}, "r²SCAN+rVV10": {"+3/+2": -1.09, "+2/0": 1.07}, "PBEsol": {"+3/+2": -1.06, "+2/+1": 0.95, "+1/0": 1.07}, "HSE06": {"+3/+2": -0.83, "+2/0": 1.67}, "DD-PBE0": {"+3/+2": -0.32, "+2/0": 2.28}}, "methods_agree_on": {"the_stablest_charge": true, "the_sign_from_its_crystal": true, "the_sign_from_the_free_atom": true}, "by_charge": {"0": {"mean_from_its_crystal_eV": {"r²SCAN": 1.0, "r²SCAN+rVV10": 0.94, "PBEsol": 2.09}, "mean_from_the_free_atom_eV": {"r²SCAN": -2.22, "r²SCAN+rVV10": -2.51, "PBEsol": -2.46, "HSE06": -1.65, "DD-PBE0": -1.63}, "r²SCAN_lowest_sites": {"cell 1": {"from_its_crystal_eV": 1.09, "film's_bonds_changed": {"broken": {"N–H": 1}}, "neighbours_Å": "H 1.65, N 2.04, N 2.29, N 2.31", "guest's_Bader_charge_e": 1.21, "cell's_moment_μB": 5.0, "guest's_Hirshfeld_moment_μB": 4.57, "highest_filled_level": {"over_the_film's_valence_edge_eV": 0.71, "share_on_the_guest": 0.46}, "lowest_empty_level": {"over_the_film's_valence_edge_eV": 3.72, "share_on_the_guest": 0.68}, "atoms_within_3.6_Å_of_the_guest_xyz": "H -1.24 0.96 0.51; N 1.69 -1.10 0.30; N -1.38 -1.82 -0.17; N 0.90 -0.18 -2.12; H -1.95 -1.70 0.67; Si 1.73 -1.62 -1.31; H -2.10 -0.03 2.10; H -1.52 2.59 -0.56; H 0.54 2.65 1.47; H -1.76 0.96 -2.38; Si 1.92 -2.25 1.53; Si -0.45 -3.33 0.03; Si -2.42 -1.87 -1.60; Si -0.29 -0.61 -3.39; H 1.47 3.02 -1.06; Si 1.88 1.24 -2.77"}, "cell 2": {"film's_bonds_changed": {"broken": {"Si–N": 1, "Si–C": 1, "C–H": 1}, "made": {"Si–H": 1, "Si–N": 1}}, "neighbours_Å": "N 2.03, C 2.20, C 2.33, N 2.57", "guest's_Bader_charge_e": 1.26, "cell's_moment_μB": 5.0, "guest's_Hirshfeld_moment_μB": 4.49, "highest_filled_level": {"over_the_film's_valence_edge_eV": 1.13, "share_on_the_guest": 0.37}, "atoms_within_3.6_Å_of_the_guest_xyz": "N 0.15 -1.80 -0.93; C 1.23 1.18 -1.40; C -1.57 0.94 1.44; H 1.01 1.50 1.76; N -1.74 0.91 -1.65; H 1.38 2.17 -0.95; Si -2.40 1.48 -0.10; Si -0.26 1.37 -2.49; Si -0.34 1.78 2.39; Si -1.11 -2.77 -0.36; N -2.32 -1.89 0.58; Si 1.54 -2.11 -1.92; H -0.14 -2.01 2.66; H 2.47 -2.31 0.23"}, "cell 3": {"from_its_crystal_eV": 1.18, "film's_bonds_changed": {"broken": {"N–H": 1}}, "neighbours_Å": "H 1.68, N 2.05, N 2.30", "guest's_Bader_charge_e": 1.23, "cell's_moment_μB": 5.0, "guest's_Hirshfeld_moment_μB": 4.6, "highest_filled_level": {"over_the_film's_valence_edge_eV": 0.9, "share_on_the_guest": 0.39}, "lowest_empty_level": {"over_the_film's_valence_edge_eV": 3.57, "share_on_the_guest": 0.63}, "atoms_within_3.6_Å_of_the_guest_xyz": "H -1.13 0.50 -1.13; N -0.49 -0.11 1.98; N 2.02 -0.47 -0.99; H -0.67 -2.16 0.58; Si -0.65 -1.80 2.06; H 1.88 2.06 0.95; H 2.41 0.07 1.85; H -0.72 -1.80 -2.59; Si 2.08 0.47 -2.47; H -3.23 0.47 0.91; H -0.55 2.78 -1.94; H 0.30 3.40 -0.54; C 3.10 -0.71 1.52; Si 2.50 -2.18 -1.29; Si -0.54 0.73 3.46; N 2.22 2.05 -1.96"}, "cell 4": {"from_its_crystal_eV": 0.73, "film's_bonds_changed": {"broken": {"Si–C": 1}}, "neighbours_Å": "H 2.12, C 2.16, Si 2.38, Si 2.52", "guest's_Bader_charge_e": 0.87, "cell's_moment_μB": 5.0, "guest's_Hirshfeld_moment_μB": 4.48, "highest_filled_level": {"over_the_film's_valence_edge_eV": 0.91, "share_on_the_guest": 0.28}, "lowest_empty_level": {"over_the_film's_valence_edge_eV": 2.98, "share_on_the_guest": 0.72}, "atoms_within_3.6_Å_of_the_guest_xyz": "H 0.75 -1.52 1.27; C 1.15 0.61 -1.72; C 1.71 -0.99 1.15; Si -1.47 1.84 0.34; Si 2.41 -0.26 -0.70; H -2.57 0.67 -1.55; Si 1.01 2.48 -1.56; N 1.93 1.78 1.85; C -2.98 1.10 -0.63; C -0.46 3.23 -0.62; H 0.47 -3.02 -1.30; Si 2.20 0.22 2.58; H -2.01 2.45 1.59"}}}, "+1": {"mean_from_its_crystal_eV": {"r²SCAN": 2.12, "r²SCAN+rVV10": 2.02, "PBEsol": 2.77}, "mean_from_the_free_atom_eV": {"r²SCAN": -1.1, "r²SCAN+rVV10": -1.43, "PBEsol": -1.78, "HSE06": -0.53, "DD-PBE0": -0.46}, "r²SCAN_lowest_sites": {"cell 1": {"from_its_crystal_eV": 2.23, "charge_correction_in_that_eV": 0.3, "film's_bonds_changed": {"broken": {"C–H": 1}}, "neighbours_Å": "H 1.60, C 2.03, N 2.15, N 2.20", "guest's_Bader_charge_e": 1.32, "cell's_moment_μB": 4.0, "guest's_Hirshfeld_moment_μB": 3.9, "lowest_empty_level": {"over_the_film's_valence_edge_eV": 1.7, "share_on_the_guest": 0.34}, "atoms_within_3.6_Å_of_the_guest_xyz": "H -1.15 0.36 1.05; C 0.81 1.70 0.76; N 0.70 -1.78 0.98; N 1.33 0.15 -1.75; H 1.57 2.05 0.05; H -1.81 1.29 -1.38; H 0.05 2.48 0.83; H 1.89 1.00 -1.62; N -2.17 -1.76 -0.70; H -2.74 -1.07 -0.21; Si 2.34 -1.31 1.54; Si 2.43 -1.28 -1.67; Si 1.55 1.53 2.45; C -2.52 0.73 -2.00; Si 0.83 -3.19 -0.19; N 1.21 -2.55 -1.73; Si -2.12 -1.06 -2.35; Si 0.46 0.21 -3.32; Si -0.26 -2.40 2.38; N -0.59 -1.17 -3.23; H -2.51 -1.53 2.06"}, "cell 2": {"from_its_crystal_eV": 1.97, "charge_correction_in_that_eV": 0.29, "film's_bonds_changed": {"broken": {"Si–N": 1, "Si–C": 1, "C–H": 1}, "made": {"Si–H": 1, "Si–N": 1}}, "neighbours_Å": "N 1.92, C 2.17, C 2.23, N 2.40, N 2.43", "guest's_Bader_charge_e": 1.4, "cell's_moment_μB": 4.0, "guest's_Hirshfeld_moment_μB": 3.88, "highest_filled_level": {"over_the_film's_valence_edge_eV": -0.56, "share_on_the_guest": 0.14}, "lowest_empty_level": {"over_the_film's_valence_edge_eV": 1.14, "share_on_the_guest": 0.36}, "atoms_within_3.6_Å_of_the_guest_xyz": "N 0.52 -1.58 -0.95; C 1.45 1.15 -1.13; C -1.16 1.25 1.44; N -1.78 -1.49 0.59; N -1.41 1.18 -1.59; H 1.55 2.03 -0.47; Si -0.72 -2.59 -0.35; Si -2.06 1.81 -0.07; Si 0.11 1.56 -2.39; H 1.44 1.84 1.84; Si 0.08 2.08 2.43; H 0.31 -1.72 2.71; Si 1.96 -1.88 -1.91; Si -3.36 -0.88 -0.05; H 2.86 -2.04 0.26; Si -2.03 -1.74 2.32"}, "cell 3": {"from_its_crystal_eV": 2.5, "charge_correction_in_that_eV": 0.37, "film's_bonds_changed": "none", "neighbours_Å": "N 2.03, N 2.07, Si 2.99", "guest's_Bader_charge_e": 0.86, "cell's_moment_μB": 4.0, "guest's_Hirshfeld_moment_μB": 3.93, "highest_filled_level": {"over_the_film's_valence_edge_eV": 1.16, "share_on_the_guest": 0.65}, "lowest_empty_level": {"over_the_film's_valence_edge_eV": 2.47, "share_on_the_guest": 0.6}, "atoms_within_3.6_Å_of_the_guest_xyz": "N 1.39 -0.34 -1.45; N -1.34 0.04 1.58; H 1.97 0.27 1.47; H -2.18 0.39 1.11; H 1.19 2.19 0.44; H -1.59 -2.09 0.19; C 2.51 -0.59 1.05; Si -1.42 -1.76 1.64; Si 1.57 -2.24 1.20; Si 3.04 -0.20 -0.67; Si 1.84 -2.07 -1.76; N 1.31 -2.99 -0.41; Si 1.41 0.61 -2.94; C 0.11 -2.46 2.39; Si -1.28 0.92 3.16; C 1.82 3.05 0.20"}, "cell 4": {"from_its_crystal_eV": 1.79, "charge_correction_in_that_eV": 0.31, "film's_bonds_changed": {"broken": {"Si–C": 1}}, "neighbours_Å": "C 2.13, N 2.19, C 2.19, H 2.26, Si 2.37, Si 2.45", "guest's_Bader_charge_e": 0.98, "cell's_moment_μB": 4.0, "guest's_Hirshfeld_moment_μB": 3.91, "lowest_empty_level": {"over_the_film's_valence_edge_eV": 0.73, "share_on_the_guest": 0.3}, "atoms_within_3.6_Å_of_the_guest_xyz": "C 0.69 0.03 -2.01; N 1.34 1.09 1.34; C 1.26 -1.61 0.78; H 0.27 -2.11 0.76; Si -1.96 1.33 -0.10; Si 2.00 -0.91 -1.08; H 0.92 1.84 1.89; Si 0.58 1.93 -1.96; Si 1.75 -0.43 2.24; C -0.89 2.65 -1.02; Si 2.56 1.78 0.16; H -2.43 1.87 1.22; C 3.29 0.21 -0.39; H -2.97 0.02 -1.90; N 2.00 2.64 -1.23; C -3.39 0.45 -0.98"}}}, "+2": {"mean_from_its_crystal_eV": {"r²SCAN": 2.9, "r²SCAN+rVV10": 2.76, "PBEsol": 3.58}, "mean_from_the_free_atom_eV": {"r²SCAN": -0.32, "r²SCAN+rVV10": -0.7, "PBEsol": -0.97, "HSE06": -0.24, "DD-PBE0": -0.3}, "r²SCAN_lowest_sites": {"cell 1": {"from_its_crystal_eV": 2.97, "charge_correction_in_that_eV": 1.27, "film's_bonds_changed": "none", "neighbours_Å": "N 2.08, N 2.16, N 2.25, N 2.52", "guest's_Bader_charge_e": 1.38, "cell's_moment_μB": 5.0, "guest's_Hirshfeld_moment_μB": 4.5, "lowest_empty_level": {"over_the_film's_valence_edge_eV": 1.2, "share_on_the_guest": 0.79}, "atoms_within_3.6_Å_of_the_guest_xyz": "N 0.85 -1.17 1.49; N 1.50 0.84 -1.31; N -1.96 -1.07 -0.22; H -0.24 1.44 1.88; N 1.29 -1.81 -1.19; H 1.02 2.18 0.79; H -1.65 1.94 -0.90; H -2.66 -0.45 0.21; Si -1.99 -0.38 -1.93; Si 1.02 -2.60 0.33; N -0.43 -0.49 -2.74; H 2.02 1.70 -1.12; C 0.50 2.24 1.75; Si 2.61 -0.59 -1.18; Si 0.64 0.89 -2.89; C -2.37 1.41 -1.53; Si 2.49 -0.66 2.04; Si -2.05 -2.58 0.85; Si -0.10 -1.79 2.89; Si 0.43 -2.03 -2.72; C 3.47 -0.74 0.45; H -2.35 -0.88 2.55"}, "cell 2": {"from_its_crystal_eV": 2.9, "charge_correction_in_that_eV": 1.24, "film's_bonds_changed": {"broken": {"Si–C": 1}, "made": {"Si–N": 1}}, "neighbours_Å": "C 2.05, N 2.24, N 2.31", "guest's_Bader_charge_e": 1.27, "cell's_moment_μB": 5.0, "guest's_Hirshfeld_moment_μB": 4.47, "highest_filled_level": {"over_the_film's_valence_edge_eV": -1.07, "share_on_the_guest": 0.27}, "lowest_empty_level": {"over_the_film's_valence_edge_eV": 1.24, "share_on_the_guest": 0.77}, "atoms_within_3.6_Å_of_the_guest_xyz": "C -1.27 1.40 0.79; N 0.41 -1.08 -1.92; N -1.84 -1.38 -0.19; H 1.30 1.76 1.03; H 0.28 -1.63 1.91; H 1.74 1.49 -1.07; Si -0.75 -2.31 -1.24; Si 0.01 2.24 1.70; Si 0.16 0.58 -2.81; Si -2.03 1.87 -0.83; N -1.37 1.18 -2.32; Si -2.11 -1.65 1.54; C -0.58 -1.59 2.59; C 1.67 1.52 -2.17; N -0.07 -3.44 -0.09; Si -2.97 1.08 1.43; H 2.87 -2.05 -0.54; Si -3.41 -0.76 -0.85"}, "cell 3": {"from_its_crystal_eV": 2.87, "charge_correction_in_that_eV": 1.24, "film's_bonds_changed": {"broken": {"Si–N": 1}, "made": {"Si–N": 2}}, "neighbours_Å": "N 1.99, H 2.17, N 2.25, N 2.28, N 2.32", "guest's_Bader_charge_e": 1.35, "cell's_moment_μB": 5.0, "guest's_Hirshfeld_moment_μB": 4.47, "highest_filled_level": {"over_the_film's_valence_edge_eV": -1.16, "share_on_the_guest": 0.31}, "lowest_empty_level": {"over_the_film's_valence_edge_eV": 1.64, "share_on_the_guest": 0.75}, "atoms_within_3.6_Å_of_the_guest_xyz": "N 0.47 0.29 1.91; H 2.13 0.37 0.20; N -1.00 -1.97 -0.41; N -1.29 0.16 -1.87; N 1.02 -0.94 -1.86; Si 2.00 0.89 1.62; Si 0.45 -2.48 -1.20; H -1.31 -2.57 0.35; Si -2.31 -1.16 -1.35; N -2.17 -0.57 1.86; H -1.82 1.01 -2.04; H 2.03 -0.87 -1.95; Si -0.96 0.48 2.78; Si -0.03 -0.07 -3.08; H 1.46 -2.97 -0.25; H -2.46 2.18 0.56; H 1.25 3.09 1.30; H -1.05 2.83 1.95"}, "cell 4": {"from_its_crystal_eV": 2.86, "charge_correction_in_that_eV": 1.27, "film's_bonds_changed": "none", "neighbours_Å": "H 1.92, N 2.19, N 2.21, N 2.22, H 2.28", "guest's_Bader_charge_e": 1.35, "cell's_moment_μB": 5.0, "guest's_Hirshfeld_moment_μB": 4.42, "lowest_empty_level": {"over_the_film's_valence_edge_eV": 0.97, "share_on_the_guest": 0.71}, "atoms_within_3.6_Å_of_the_guest_xyz": "H 0.43 1.72 0.74; N 1.48 -1.56 -0.41; N -1.86 -0.90 -0.79; N -0.83 -1.21 1.67; H -1.61 1.54 -0.50; H 0.76 1.19 -1.99; H 2.31 -1.37 0.13; H 2.59 -0.05 0.97; Si 1.08 1.43 2.13; C 2.05 -0.12 1.91; Si -2.75 0.59 -0.15; Si -1.73 -2.20 0.45; C 1.76 0.76 -2.15; Si 0.85 -1.60 2.28; Si 1.80 -1.10 -2.07; H 2.45 1.25 -1.46; Si -1.44 -1.31 -2.56; Si -1.67 -0.01 2.83; Si 1.05 -3.23 0.06; C 0.39 -1.95 -2.85; N -0.67 -3.43 -0.12; C -0.19 1.06 3.37; C -3.00 0.90 1.77"}}}, "+3": {"mean_from_its_crystal_eV": {"r²SCAN": 6.01, "r²SCAN+rVV10": 5.82, "PBEsol": 6.4}, "mean_from_the_free_atom_eV": {"r²SCAN": 2.78, "r²SCAN+rVV10": 2.37, "PBEsol": 1.85, "HSE06": 2.97, "DD-PBE0": 2.97}, "r²SCAN_lowest_sites": {"cell 1": {"from_its_crystal_eV": 6.09, "charge_correction_in_that_eV": 2.39, "film's_bonds_changed": "none", "neighbours_Å": "N 2.08, N 2.17, N 2.26, N 2.58", "guest's_Bader_charge_e": 1.39, "cell's_moment_μB": 4.0, "guest's_Hirshfeld_moment_μB": 4.51, "atoms_within_3.6_Å_of_the_guest_xyz": "N 0.86 -1.21 1.46; N 1.51 0.80 -1.34; N -1.96 -1.11 -0.24; H -0.24 1.39 1.86; H 1.02 2.12 0.76; N 1.32 -1.86 -1.22; H -1.63 1.91 -0.93; H -2.65 -0.49 0.19; Si -1.97 -0.42 -1.95; C 0.50 2.19 1.72; Si 1.03 -2.63 0.29; N -0.42 -0.53 -2.76; H 2.02 1.66 -1.15; Si 2.62 -0.62 -1.21; Si 0.64 0.85 -2.91; C -2.36 1.37 -1.55; Si 2.50 -0.70 2.02; Si -0.10 -1.82 2.86; Si -2.04 -2.62 0.82; Si 0.44 -2.07 -2.75; H -2.35 -0.92 2.52; H -0.05 3.14 1.71; C 3.49 -0.78 0.42"}, "cell 2": {"from_its_crystal_eV": 5.79, "charge_correction_in_that_eV": 2.74, "film's_bonds_changed": {"broken": {"Si–C": 1}, "made": {"Si–N": 1}}, "neighbours_Å": "H 1.83, C 1.95, N 2.09, N 2.29", "guest's_Bader_charge_e": 1.36, "cell's_moment_μB": 4.0, "guest's_Hirshfeld_moment_μB": 3.86, "lowest_empty_level": {"over_the_film's_valence_edge_eV": -1.01, "share_on_the_guest": 0.32}, "atoms_within_3.6_Å_of_the_guest_xyz": "H 1.18 1.07 0.90; C -1.21 1.32 0.79; N -1.57 -1.37 -0.14; N 0.61 -1.17 -1.87; H 1.93 1.40 -1.09; H 0.45 -1.79 1.92; Si 0.08 2.08 1.75; Si -0.53 -2.40 -1.20; N -1.19 1.05 -2.28; Si -1.94 1.79 -0.87; Si 0.35 0.47 -2.80; Si -1.92 -1.77 1.57; C -0.40 -1.75 2.62; C 1.85 1.42 -2.18; Si -2.90 0.95 1.45; Si -3.25 -0.85 -0.84; N 0.13 -3.56 -0.09"}, "cell 3": {"from_its_crystal_eV": 6.07, "charge_correction_in_that_eV": 2.82, "film's_bonds_changed": {"broken": {"Si–N": 1}, "made": {"Si–N": 2}}, "neighbours_Å": "H 1.68, N 1.91, N 2.10, N 2.14, N 2.46", "guest's_Bader_charge_e": 1.5, "cell's_moment_μB": 4.0, "guest's_Hirshfeld_moment_μB": 3.77, "lowest_empty_level": {"over_the_film's_valence_edge_eV": -1.16, "share_on_the_guest": 0.42}, "atoms_within_3.6_Å_of_the_guest_xyz": "H 1.58 0.55 0.13; N 0.08 0.48 1.84; N 0.69 -0.75 -1.84; N -1.26 -1.69 -0.35; N -1.60 0.40 -1.83; Si 1.61 1.15 1.71; Si 0.12 -2.34 -1.22; H 1.69 -0.71 -1.99; H -1.57 -2.27 0.43; H 1.15 -2.79 -0.26; Si -2.63 -0.91 -1.31; Si -0.39 0.15 -3.08; H -2.10 1.27 -1.96; Si -1.37 0.66 2.76; N -2.55 -0.39 1.86; H 3.36 0.59 -0.92; H 0.88 3.26 1.10; N 1.75 2.81 1.35"}, "cell 4": {"from_its_crystal_eV": 6.08, "charge_correction_in_that_eV": 2.57, "film's_bonds_changed": {"broken": {"Si–C": 1}}, "neighbours_Å": "H 1.90, N 2.17, N 2.19, N 2.22, C 2.75", "guest's_Bader_charge_e": 1.36, "cell's_moment_μB": 4.0, "guest's_Hirshfeld_moment_μB": 4.38, "lowest_empty_level": {"over_the_film's_valence_edge_eV": -0.78, "share_on_the_guest": 0.03}, "atoms_within_3.6_Å_of_the_guest_xyz": "H 0.30 1.73 0.73; N 1.45 -1.55 -0.43; N -1.83 -0.86 -0.86; N -0.84 -1.24 1.64; H 0.68 1.21 -2.00; H -1.68 1.66 -0.88; H 2.30 -1.37 0.10; H 2.55 -0.03 0.99; Si 0.96 1.45 2.11; C 1.97 -0.08 1.91; Si -2.68 0.66 -0.36; Si -1.76 -2.17 0.40; C 1.69 0.78 -2.17; Si 0.80 -1.60 2.27; Si 1.75 -1.08 -2.09; H 2.38 1.28 -1.48; C -2.63 0.94 1.51; Si -1.64 -0.04 2.78; Si -1.48 -1.30 -2.60; Si 1.01 -3.22 0.05; C 0.34 -1.94 -2.87; N -0.72 -3.42 -0.14; C -0.26 1.08 3.37"}}}}, "doubts": ["Some of these results are doubtful; see the notes after them."], "notes_on_the_results": {"doubts": ["No lower charge than the stablest was tried.", "At charge 0 in cell 4, the film ends 0.07 eV lower in r²SCAN once the guest is taken out again, and that gain isn't counted.", "At charge +2 in cell 4, the film ends 0.07 eV lower in r²SCAN once the guest is taken out again, and that gain isn't counted.", "At charge +3 in cell 1, in r²SCAN, r²SCAN+rVV10, PBEsol, HSE06 and DD-PBE0, a hole lies in the film, or in a new bond between its anions.", "At charge +3 in cell 1, the program questions the state or energy in HSE06 and DD-PBE0 (gap_may_close).", "At charge +3 in cell 4, the film ends 0.07 eV lower in r²SCAN once the guest is taken out again, and that gain isn't counted.", "At charge +3, the cells' sites rank quite differently in PBEsol than in r²SCAN, so the mean there is probably too high, and its levels unsure."]}, "run_times": ["the guest's starting places, by geometry alone, 4 runs: 17 to 18 s each on 4 vCPUs (AMD EPYC, Intel Xeon).", "relaxations with a learned potential, and not DFT, 32 runs (141 atoms): 5 to 26 s each on one shared H100.", "relaxations at each charge, in r²SCAN at the searches' cutoff, in our DFT code, 4 runs (141 atoms): 252 to 286 s each on one H100.", "single points in r²SCAN, then r²SCAN+rVV10, then PBEsol, with the search for lower states, in our DFT code, 20 runs (140 to 141 atoms): 51 to 257 s each on 8 vCPUs (AMD EPYC, AMD EPYC 9755).", "single points in HSE06, then DD-PBE0, with the search for lower states, in our DFT code, 4 runs (140 atoms): 12 to 20 s each on one H200.", "relaxations at each charge, in r²SCAN at the searches' cutoff, in our DFT code, 2 runs (141 atoms): 902 to 1,148 s each on 4 vCPUs (AMD EPYC, AMD EPYC 9755).", "single points in HSE06, then DD-PBE0, with the search for lower states, in our DFT code, 16 runs (141 atoms): 24 to 42 s each on one H100.", "relaxations of the film with the guest taken out, in r²SCAN at the searches' cutoff, in our DFT code, 4 runs (140 atoms): 281 to 486 s each on 4 vCPUs (AMD EPYC, AMD EPYC 9755).", "single points in r²SCAN, with the search for lower states, in our DFT code, 3 runs (140 atoms): 95 to 193 s each on 8 vCPUs (AMD EPYC 9755, Intel Xeon 6975P-C, Intel Xeon Platinum 8488C).", "the free atom in r²SCAN, in our DFT code (1 atoms): 28 s on 8 vCPUs (AMD EPYC).", "the free atom in r²SCAN+rVV10, in our DFT code (1 atoms): 37 s on 8 vCPUs (AMD EPYC).", "the free atom in PBEsol, in our DFT code (1 atoms): 21 s on 8 vCPUs (AMD EPYC).", "the free atom in HSE06, in our DFT code (1 atoms): 31 s on 8 vCPUs (AMD EPYC).", "the free atom in DD-PBE0, in our DFT code (1 atoms): 186 s on 8 vCPUs (Intel Xeon).", "the guest's own crystal, relaxed in r²SCAN, in our DFT code (2 atoms): 22 s on 8 vCPUs (AMD EPYC).", "the guest's own crystal, relaxed in r²SCAN+rVV10, in our DFT code (2 atoms): 30 s on 8 vCPUs (AMD EPYC).", "the guest's own crystal, relaxed in PBEsol, in our DFT code (2 atoms): 14 s on 8 vCPUs (AMD EPYC)."]}